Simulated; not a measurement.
{"formula": "CoSb2F8", "space_group": "C2/m", "property": "magnetic ground state among collinear orders", "method": {"name": "r²SCAN+U+rVV10 (U = 2.3 eV on Co)", "program": "dft", "known_error": "On oxides and halides with a U in our tests, it told rightly whether a magnet has a net moment or is an antiferromagnet in 158 of 184, missed measured ordered moments by 0.3 μB on average, and gave an order to 10 of 11 that really have none. Its competing phases and elements may have used any of our builds. Put on one zero, their energies agreed within 0.13 meV per atom in nine of ten, but about one magnetic run in fifty ended in another state."}, "notes": ["The moments are spins alone, and a site's is that within a sphere whose radius is about 0.4 of its atom's shortest bond.", "The values with spin–orbit coupling rest on a further run, with no atom moved and the spins started along c. All the others leave it out.", "In our tests on five chlorides and bromides, the gap in r²SCAN with a U was up to 1.5 eV too narrow. We have tested no fluoride, whose gap may be several eV too narrow."], "caution": "Some of these results are doubtful; see the notes after them.", "structure": {"cell": {"a": 14.966, "b": 5.107, "c": 4.907, "beta": 102.97}, "sites": [["Co", "2a", 0, 0, 0], ["Sb", "4i", 0.1806, 0, 0.7456], ["F", "4i", 0.0762, 0, 0.3829], ["F", "4i", 0.2449, 0, 0.169], ["F", "8j", 0.0957, 0.242, 0.8735]], "relaxed_in": "r²SCAN+U+rVV10 (U = 2.3 eV on Co)", "starting_structure": "a calculated one from the Alexandria database"}, "values": {"magnetic_order": "ferromagnetic", "kind_of_order_is_decided_in_this_method": false, "net_moment_μB_per_formula_unit": 3.0, "magnetisation_T": 0.19, "site_moments_μB": {"Co": 2.62}, "with_spin_orbit": {"sizes_of_spin_moments_μB": {"Co": 2.61}, "net_spin_moment_μB_per_formula_unit": 3.0}, "without_it_on_the_same_k_points": {"sizes_of_spin_moments_μB": {"Co": 2.62}, "net_spin_moment_μB_per_formula_unit": 3.0}, "list_of_orders": [{"order": "spins opposed in all of the Co–Co pairs at 4.91 Å, all at 5.11 Å and half at 7.91 Å", "energy_meV_per_magnetic_atom": -0.2}, {"order": "spins opposed in none of the Co–Co pairs at 4.91 Å, all at 5.11 Å and half at 7.91 Å", "energy_meV_per_magnetic_atom": -0.1}, {"order": "spins opposed in all of the Co–Co pairs at 4.91 Å, none at 5.11 Å and none at 7.91 Å", "energy_meV_per_magnetic_atom": -0.1}, {"order": "spins opposed in all of the Co–Co pairs at 4.91 Å, none at 5.11 Å and all at 7.91 Å", "energy_meV_per_magnetic_atom": -0.1}, {"order": "parallel spins", "energy_meV_per_magnetic_atom": 0}]}, "ground_state": {"method": "r²SCAN+U+rVV10", "program": "dft", "energy_above_hull_meV_per_atom": 108}, "notes_on_the_results": {"notes": ["By their coarse meshes of k-points, the list's energies can be several meV off.", "The lowest orders that were compared lie within 1 meV per magnetic atom of each other, so in this method the crystal would order only below about 10 K, if at all, unless other pairs of spins couple more strongly.", "The magnetic order is undecided, since the lowest states are too close to rank with confidence. One of them has opposed spins and no net moment, and the values are for another.", "No state is clearly lower than this one, of those found from seven collinear starts. The list's distances and energies, per Co, are from rougher runs with fewer k-points, on the structure relaxed from parallel spins. With the full k-points, and relaxed only where that promised a gain, the best other state lies 0.2 meV per Co lower. That is so slight that parallel spins are shown by convention. The gap depends on the order: in r²SCAN+U+rVV10 and on the same k-points, another state, with opposed spins and no net moment, has a gap that is 0.15 eV wider. The list leaves out further states, from 0.0 up.", "The electrons with a U may settle in several states, and this is the lowest that a search found in this cell."]}}